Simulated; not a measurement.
{"material": "amorphous Al₀.₇Ge₀.₃O₁.₆₅ on Ge", "family": "amorphous insulators on silicon, germanium and other cubic channels", "design": {"channel": "Ge", "host": "Al", "guest": "Ge", "share": 0.3, "nitrogen": 0}, "what": "one periodic stack of amorphous Al₀.₇Ge₀.₃O₁.₆₅ and Ge(001), with two interfaces", "formula": "Al40Ge105O110", "method": "A stack is periodic, with two abrupt interfaces on Ge(001), and has no native oxide, interlayer, hydrogen or fixed charge. The insulator has just enough extra anions to take the electrons of the faces' cut bonds. The insulator was melted and quenched between the faces by the learned potential PET-MAD, with every mass set to 25 u, under restraints that keep the channel whole, its back bonds free of anions, the anions apart and the film unpolarised. Then r²SCAN relaxed it for up to about eight steps at one k-point, with the channel's inner planes held, and lined up the two sides by the potentials at their atoms. The insulator's edges are medians over 5 cells of the glass alone, which PET-MAD quenched and r²SCAN relaxed. They are from PBE0 with 1/ε∞ of exact exchange, in one snapshot of PET-MAD's zero-point and 300 K vibrations. The channel's edges are HSE06's at r²SCAN's lattice, with the valence edge raised as spin–orbit coupling raises r²SCAN's. The code is our DFT code, but for the channel's lattice and spin–orbit shift and the glass's ε∞, which are VASP's.", "check_against_measurements": {"summary": "This method failed its check, against internal photoemission from one group on 12 channels and photoemission from seven groups on silicon. Between channels, a change in the insulator's conduction edge over the channel's valence edge was 0.68 eV off (root mean square), where 0.5 was allowed and predicting no change gives 0.70. A change of insulator was 0.69 eV off for electrons, against 0.64, and 0.87 for holes, against 0.92. Without silica, both were about twice as far off as predicting no change. Against internal photoemission, the conduction edges of insulators other than silica lay 0.5 eV too low on silicon, on average, and 0.5 eV too high on germanium. Barriers for holes were 0.7 eV too high on average, and Al₂O₃'s and HfO₂'s on silicon 0.9 to 2.3 eV too high. Nine of the alloy channels weren't compared, SiGe among them. The channel's gap, which the barrier for electrons subtracts, is unchecked, as are the density, the permittivity and the bonds.", "properties": {}}, "caveats": ["The potential feels no long-range field, and it sets where the ions near the interface end up, and so the interface's dipole. Melting eight pairs again in r²SCAN moved their mean barriers by up to 0.7 eV, and the standard errors leave that out.", "A stack has a gap if r²SCAN gives it over 0.3 eV at its one k-point. The others are averaged in, and the mean is unsound if they are the majority.", "By our own rule, a cell is partly crystallised if its cations' strongest Bragg peak is over half a perfect crystal's. Glassy ones have 0.15 to 0.4 of it, and some lie between.", "The hybrid's gaps of these glasses can miss those of real films by about 2 eV either way. Silica's is 9.9 eV against a measured 8.9 (Afanas'ev and Stesmans, 2000)."], "against_photoemission": "This very pair wasn't compared. In the check's Al₂O₃ on Ge, the insulator's conduction edge over the channel's valence edge is 0.58 eV above one group's measured value, and the barrier for holes is 0.48 eV above what follows from that group's gap of the insulator. This design may miss by another amount.", "this_stack": {"electron_barrier_ev": 2.442, "hole_barrier_ev": 3.595, "r2scan_gap_at_one_k_point_ev": 0.544}, "mean_of_all_stacks": {"electron_barrier_ev": 2.532, "hole_barrier_ev": 3.505, "percent_with_a_gap": 80.0}, "partly_crystallised": false, "strongest_bragg_peak_of_the_cations": 0.214, "mean_atom_of_the_channel_faces": {"bonds_to_insulator_anions": 2.0, "bonds_to_insulator_cations": 0.0, "bonds_along_the_face": 0.0, "share_with_under_four_bonds": 0.062}, "largest_force_left_ev_angstrom": 0.054, "quench_ps": 13.8, "structure_from_learned_potential": {"lattice_angstrom": [[11.361, 0.0, 0.0], [0.0, 11.361, 0.0], [0.0, 0.0, 33.227]], "sites_fractional": [["Ge", 0.9851, 0.998, 0.4301], ["Ge", 0.2817, 0.2573, 0.4237], ["Ge", 0.0105, 0.4945, 0.4274], ["Ge", 0.2585, 0.7814, 0.4224], ["Ge", 0.4844, 0.9811, 0.4448], ["Ge", 0.7747, 0.3062, 0.4328], ["Ge", 0.4721, 0.4873, 0.4291], ["Ge", 0.7671, 0.794, 0.4265], ["Ge", 0.1348, 0.372, 0.3839], ["Ge", 0.399, 0.1155, 0.3856], ["Ge", 0.1242, 0.896, 0.3822], ["Ge", 0.3724, 0.6314, 0.3845], ["Ge", 0.6269, 0.3913, 0.3862], ["Ge", 0.8674, 0.1397, 0.3898], ["Ge", 0.6156, 0.8921, 0.3859], ["Ge", 0.8834, 0.6389, 0.3893], ["Ge", 0.9999, 0.2507, 0.3438], ["Ge", 0.2581, 0.0115, 0.3416], ["Ge", 0.0043, 0.7557, 0.3429], ["Ge", 0.2522, 0.5029, 0.3418], ["Ge", 0.5081, 0.2548, 0.3433], ["Ge", 0.7504, 0.0073, 0.344], ["Ge", 0.5043, 0.7528, 0.3432], ["Ge", 0.7577, 0.5115, 0.3439], ["Ge", 0.125, 0.125, 0.2992], ["Ge", 0.375, 0.375, 0.2992], ["Ge", 0.125, 0.625, 0.2992], ["Ge", 0.375, 0.875, 0.2992], ["Ge", 0.625, 0.125, 0.2992], ["Ge", 0.875, 0.375, 0.2992], ["Ge", 0.625, 0.625, 0.2992], ["Ge", 0.875, 0.875, 0.2992], ["Ge", 0.0, 0.0, 0.2564], ["Ge", 0.25, 0.25, 0.2564], ["Ge", 0.0, 0.5, 0.2564], ["Ge", 0.25, 0.75, 0.2564], ["Ge", 0.5, 0.0, 0.2564], ["Ge", 0.75, 0.25, 0.2564], ["Ge", 0.5, 0.5, 0.2564], ["Ge", 0.75, 0.75, 0.2564], ["Ge", 0.125, 0.375, 0.2137], ["Ge", 0.375, 0.125, 0.2137], ["Ge", 0.125, 0.875, 0.2137], ["Ge", 0.375, 0.625, 0.2137], ["Ge", 0.625, 0.375, 0.2137], ["Ge", 0.875, 0.125, 0.2137], ["Ge", 0.625, 0.875, 0.2137], ["Ge", 0.875, 0.625, 0.2137], ["Ge", 0.0, 0.25, 0.171], ["Ge", 0.25, 0.0, 0.171], ["Ge", 0.0, 0.75, 0.171], ["Ge", 0.25, 0.5, 0.171], ["Ge", 0.5, 0.25, 0.171], ["Ge", 0.75, 0.0, 0.171], ["Ge", 0.5, 0.75, 0.171], ["Ge", 0.75, 0.5, 0.171], ["Ge", 0.125, 0.125, 0.1282], ["Ge", 0.375, 0.375, 0.1282], ["Ge", 0.125, 0.625, 0.1282], ["Ge", 0.375, 0.875, 0.1282], ["Ge", 0.625, 0.125, 0.1282], ["Ge", 0.875, 0.375, 0.1282], ["Ge", 0.625, 0.625, 0.1282], ["Ge", 0.875, 0.875, 0.1282], ["Ge", 0.0039, 0.9965, 0.0823], ["Ge", 0.2523, 0.2463, 0.0851], ["Ge", 0.0016, 0.5, 0.0836], ["Ge", 0.2532, 0.7483, 0.083], ["Ge", 0.5073, 0.9938, 0.0831], ["Ge", 0.7515, 0.2479, 0.0837], ["Ge", 0.4988, 0.5042, 0.0853], ["Ge", 0.7585, 0.7413, 0.0864], ["Ge", 0.1199, 0.3663, 0.0422], ["Ge", 0.3864, 0.1289, 0.0421], ["Ge", 0.128, 0.8641, 0.0381], ["Ge", 0.3798, 0.6265, 0.0385], ["Ge", 0.639, 0.3938, 0.045], ["Ge", 0.8771, 0.1218, 0.0392], ["Ge", 0.6437, 0.8618, 0.0425], ["Ge", 0.8786, 0.6247, 0.0394], ["Ge", 0.9668, 0.2775, 0.9968], ["Ge", 0.2461, 0.0138, 0.0024], ["Ge", 0.9899, 0.7498, 0.9915], ["Ge", 0.2665, 0.4715, 0.0018], ["Ge", 0.4976, 0.2865, 0.0054], ["Ge", 0.7854, 0.9654, 0.9979], ["Ge", 0.547, 0.7142, 0.9972], ["Ge", 0.7609, 0.5033, 0.9919], ["Ge", 0.4431, 0.3521, 0.7831], ["O", 0.7035, 0.141, 0.6614], ["O", 0.1415, 0.5421, 0.8046], ["Ge", 0.2853, 0.3955, 0.9087], ["O", 0.9744, 0.8081, 0.6856], ["O", 0.3811, 0.8394, 0.8866], ["Al", 0.9181, 0.7799, 0.7745], ["Ge", 0.3694, 0.0253, 0.5524], ["O", 0.6246, 0.5944, 0.9722], ["Al", 0.4889, 0.6391, 0.6101], ["O", 0.2671, 0.257, 0.9323], ["O", 0.0171, 0.5556, 0.6662], ["O", 0.119, 0.002, 0.7166], ["O", 0.7168, 0.323, 0.5682], ["O", 0.9029, 0.0473, 0.6871], ["O", 0.8343, 0.6717, 0.8772], ["O", 0.9664, 0.2915, 0.6889], ["O", 0.5059, 0.5484, 0.4748], ["Al", 0.8654, 0.8031, 0.8499], ["Al", 0.9794, 0.5211, 0.5148], ["Al", 0.7369, 0.6082, 0.5791], ["Ge", 0.3559, 0.8398, 0.9377], ["Al", 0.5267, 0.0362, 0.8616], ["Al", 0.1288, 0.8687, 0.6872], ["Al", 0.6617, 0.0062, 0.6366], ["Al", 0.2429, 0.0882, 0.7241], ["Al", 0.8305, 0.3197, 0.8675], ["O", 0.5894, 0.5907, 0.8839], ["Al", 0.2762, 0.5394, 0.6575], ["Al", 0.1898, 0.6231, 0.923], ["O", 0.9437, 0.4463, 0.8698], ["O", 0.0815, 0.6077, 0.542], ["O", 0.4676, 0.7711, 0.7281], ["O", 0.9003, 0.4105, 0.5383], ["Al", 0.9808, 0.0434, 0.7337], ["O", 0.721, 0.7729, 0.9355], ["O", 0.2443, 0.173, 0.4668], ["O", 0.2939, 0.152, 0.6783], ["Al", 0.1247, 0.2617, 0.584], ["Al", 0.417, 0.2888, 0.571], ["O", 0.21, 0.0277, 0.538], ["O", 0.5637, 0.1269, 0.8201], ["Al", 0.4654, 0.5109, 0.8701], ["O", 0.401, 0.984, 0.8285], ["O", 0.9088, 0.3832, 0.4422], ["O", 0.9184, 0.9225, 0.8767], ["O", 0.0947, 0.6216, 0.8793], ["O", 0.2044, 0.4846, 0.9503], ["O", 0.183, 0.3659, 0.8687], ["Ge", 0.7054, 0.6379, 0.9131], ["Al", 0.6743, 0.2176, 0.7975], ["O", 0.7842, 0.8994, 0.6328], ["Al", 0.1293, 0.686, 0.8304], ["O", 0.8786, 0.8929, 0.4448], ["Al", 0.7318, 0.5454, 0.6526], ["O", 0.2589, 0.7316, 0.9514], ["Al", 0.0547, 0.4064, 0.6659], ["O", 0.1594, 0.733, 0.4587], ["O", 0.5374, 0.9363, 0.6645], ["O", 0.5245, 0.2907, 0.6129], ["O", 0.3519, 0.0047, 0.7474], ["O", 0.6896, 0.3155, 0.8888], ["O", 0.418, 0.4135, 0.5435], ["O", 0.4459, 0.4546, 0.8221], ["O", 0.1817, 0.2282, 0.7351], ["O", 0.8433, 0.2404, 0.6182], ["O", 0.412, 0.773, 0.6121], ["Al", 0.2914, 0.3078, 0.7054], ["O", 0.6944, 0.0058, 0.9582], ["O", 0.7199, 0.8871, 0.717], ["Ge", 0.076, 0.424, 0.8369], ["Al", 0.5618, 0.8908, 0.7164], ["O", 0.4492, 0.3763, 0.9001], ["Al", 0.9453, 0.5861, 0.9031], ["O", 0.1263, 0.916, 0.6373], ["O", 0.1524, 0.8937, 0.8554], ["O", 0.0097, 0.2671, 0.9451], ["O", 0.5773, 0.9824, 0.7607], ["O", 0.9177, 0.1916, 0.8642], ["Al", 0.2048, 0.5146, 0.7518], ["O", 0.5039, 0.8158, 0.9547], ["O", 0.3902, 0.3879, 0.9866], ["O", 0.6934, 0.7539, 0.4701], ["O", 0.7017, 0.5462, 0.5316], ["O", 0.6559, 0.4239, 0.6685], ["Al", 0.7658, 0.6769, 0.5071], ["O", 0.6146, 0.9259, 0.8779], ["O", 0.9712, 0.7292, 0.6059], ["Ge", 0.1417, 0.1317, 0.5031], ["O", 0.3518, 0.0167, 0.6083], ["Al", 0.8776, 0.3699, 0.5911], ["O", 0.2166, 0.3979, 0.6684], ["Al", 0.4343, 0.5475, 0.5217], ["O", 0.5882, 0.3177, 0.7705], ["O", 0.3233, 0.5502, 0.8929], ["O", 0.4273, 0.159, 0.5416], ["O", 0.1376, 0.1127, 0.984], ["O", 0.2154, 0.6147, 0.6185], ["O", 0.4814, 0.6492, 0.5582], ["O", 0.6328, 0.0727, 0.5915], ["Al", 0.857, 0.1868, 0.6674], ["O", 0.0306, 0.0572, 0.477], ["O", 0.3169, 0.976, 0.9563], ["O", 0.9082, 0.9221, 0.7532], ["O", 0.4306, 0.5205, 0.6409], ["O", 0.0878, 0.4427, 0.7299], ["O", 0.415, 0.8906, 0.5368], ["O", 0.7918, 0.6483, 0.6835], ["O", 0.0266, 0.0607, 0.8132], ["O", 0.3656, 0.8764, 0.443], ["Ge", 0.5609, 0.2653, 0.9116], ["Al", 0.1691, 0.6349, 0.4981], ["Al", 0.1074, 0.6835, 0.5898], ["O", 0.2985, 0.8587, 0.6786], ["O", 0.8898, 0.6134, 0.4875], ["Ge", 0.318, 0.7569, 0.7196], ["O", 0.3697, 0.3744, 0.4423], ["O", 0.1719, 0.7807, 0.7332], ["O", 0.9439, 0.6551, 0.7472], ["O", 0.797, 0.3001, 0.8145], ["Al", 0.7443, 0.3939, 0.5238], ["O", 0.9925, 0.7522, 0.8197], ["O", 0.8108, 0.5377, 0.9358], ["Ge", 0.2993, 0.8706, 0.8434], ["O", 0.7132, 0.3142, 0.4804], ["O", 0.4408, 0.3264, 0.6946], ["Ge", 0.1093, 0.9504, 0.587], ["O", 0.098, 0.2487, 0.5325], ["O", 0.4957, 0.1346, 0.8992], ["O", 0.9676, 0.9438, 0.5679], ["O", 0.9045, 0.8762, 0.9786], ["Al", 0.7469, 0.9489, 0.7701], ["O", 0.2725, 0.7404, 0.8175], ["O", 0.323, 0.4103, 0.7529], ["O", 0.7848, 0.8252, 0.8036], ["O", 0.0911, 0.5067, 0.4748], ["O", 0.1938, 0.8109, 0.5695], ["O", 0.0317, 0.3213, 0.8008], ["Ge", 0.9402, 0.6537, 0.6951], ["O", 0.7819, 0.7439, 0.557], ["Al", 0.8445, 0.8996, 0.683], ["O", 0.3081, 0.6469, 0.5183], ["Al", 0.2629, 0.134, 0.6284], ["Al", 0.6377, 0.8965, 0.9273], ["O", 0.3815, 0.2067, 0.781], ["O", 0.1221, 0.1139, 0.6051], ["O", 0.0274, 0.6592, 0.9473], ["Al", 0.8747, 0.8363, 0.5902], ["O", 0.0356, 0.3651, 0.6101], ["O", 0.9492, 0.1804, 0.7551], ["Ge", 0.5149, 0.3853, 0.6556], ["Ge", 0.4521, 0.0657, 0.7823], ["Al", 0.3527, 0.7604, 0.5573], ["O", 0.2855, 0.6004, 0.7094], ["O", 0.6386, 0.6301, 0.6197], ["Ge", 0.0393, 0.005, 0.8624], ["Al", 0.6813, 0.2141, 0.6052], ["O", 0.8482, 0.3725, 0.9884], ["O", 0.2806, 0.2637, 0.5979], ["O", 0.8197, 0.508, 0.6096], ["Ge", 0.9173, 0.1786, 0.8099], ["O", 0.5868, 0.2624, 0.9631], ["Ge", 0.1343, 0.1799, 0.9358], ["Al", 0.4001, 0.8984, 0.6409], ["O", 0.7747, 0.0929, 0.7907], ["O", 0.1255, 0.0801, 0.8975], ["Al", 0.0434, 0.3008, 0.743]]}, "structure_after_r2scan": {"lattice_angstrom": [[11.361, 0.0, 0.0], [0.0, 11.361, 0.0], [0.0, 0.0, 33.227]], "sites_fractional": [["Ge", 0.9789, 0.9908, 0.4303], ["Ge", 0.2781, 0.2538, 0.4231], ["Ge", 0.003, 0.4858, 0.428], ["Ge", 0.2517, 0.7743, 0.4245], ["Ge", 0.4757, 0.9715, 0.4488], ["Ge", 0.7692, 0.2972, 0.4311], ["Ge", 0.4666, 0.4841, 0.4307], ["Ge", 0.7617, 0.787, 0.4292], ["Ge", 0.1312, 0.3696, 0.3829], ["Ge", 0.3988, 0.1093, 0.3856], ["Ge", 0.1216, 0.8909, 0.3833], ["Ge", 0.3698, 0.6289, 0.3857], ["Ge", 0.6221, 0.3888, 0.3867], ["Ge", 0.8648, 0.1329, 0.3894], ["Ge", 0.6107, 0.8905, 0.3867], ["Ge", 0.8787, 0.6346, 0.3891], ["Ge", 0.9965, 0.247, 0.3437], ["Ge", 0.2556, 0.0081, 0.3422], ["Ge", 0.0017, 0.7535, 0.3433], ["Ge", 0.2512, 0.5015, 0.3421], ["Ge", 0.5047, 0.2519, 0.3435], ["Ge", 0.747, 0.0024, 0.344], ["Ge", 0.5019, 0.7512, 0.3438], ["Ge", 0.7538, 0.508, 0.3441], ["Ge", 0.125, 0.125, 0.2992], ["Ge", 0.375, 0.375, 0.2992], ["Ge", 0.125, 0.625, 0.2992], ["Ge", 0.375, 0.875, 0.2992], ["Ge", 0.625, 0.125, 0.2992], ["Ge", 0.875, 0.375, 0.2992], ["Ge", 0.625, 0.625, 0.2992], ["Ge", 0.875, 0.875, 0.2992], ["Ge", 0.0, 0.0, 0.2564], ["Ge", 0.25, 0.25, 0.2564], ["Ge", 0.0, 0.5, 0.2564], ["Ge", 0.25, 0.75, 0.2564], ["Ge", 0.5, 0.0, 0.2564], ["Ge", 0.75, 0.25, 0.2564], ["Ge", 0.5, 0.5, 0.2564], ["Ge", 0.75, 0.75, 0.2564], ["Ge", 0.125, 0.375, 0.2137], ["Ge", 0.375, 0.125, 0.2137], ["Ge", 0.125, 0.875, 0.2137], ["Ge", 0.375, 0.625, 0.2137], ["Ge", 0.625, 0.375, 0.2137], ["Ge", 0.875, 0.125, 0.2137], ["Ge", 0.625, 0.875, 0.2137], ["Ge", 0.875, 0.625, 0.2137], ["Ge", 0.0, 0.25, 0.171], ["Ge", 0.25, 0.0, 0.171], ["Ge", 0.0, 0.75, 0.171], ["Ge", 0.25, 0.5, 0.171], ["Ge", 0.5, 0.25, 0.171], ["Ge", 0.75, 0.0, 0.171], ["Ge", 0.5, 0.75, 0.171], ["Ge", 0.75, 0.5, 0.171], ["Ge", 0.125, 0.125, 0.1282], ["Ge", 0.375, 0.375, 0.1282], ["Ge", 0.125, 0.625, 0.1282], ["Ge", 0.375, 0.875, 0.1282], ["Ge", 0.625, 0.125, 0.1282], ["Ge", 0.875, 0.375, 0.1282], ["Ge", 0.625, 0.625, 0.1282], ["Ge", 0.875, 0.875, 0.1282], ["Ge", 0.0031, 0.9944, 0.0829], ["Ge", 0.2532, 0.2438, 0.0856], ["Ge", 0.0007, 0.4989, 0.0846], ["Ge", 0.2517, 0.7481, 0.084], ["Ge", 0.5052, 0.9935, 0.0837], ["Ge", 0.7512, 0.2464, 0.0844], ["Ge", 0.4981, 0.5037, 0.0857], ["Ge", 0.7562, 0.7429, 0.0872], ["Ge", 0.1183, 0.3618, 0.044], ["Ge", 0.3797, 0.1209, 0.0412], ["Ge", 0.1228, 0.8582, 0.0384], ["Ge", 0.3732, 0.6231, 0.0393], ["Ge", 0.6306, 0.3844, 0.0453], ["Ge", 0.8724, 0.1159, 0.0399], ["Ge", 0.6369, 0.8597, 0.0433], ["Ge", 0.8721, 0.621, 0.0413], ["Ge", 0.9677, 0.2705, 0.0005], ["Ge", 0.2376, 0.0055, 0.0022], ["Ge", 0.9807, 0.7437, 0.9936], ["Ge", 0.2613, 0.4664, 0.0037], ["Ge", 0.4881, 0.2789, 0.0064], ["Ge", 0.7778, 0.9599, 0.9991], ["Ge", 0.537, 0.7119, 0.9997], ["Ge", 0.755, 0.496, 0.9961], ["Ge", 0.4216, 0.3334, 0.7862], ["O", 0.6862, 0.0999, 0.6777], ["O", 0.1231, 0.523, 0.8069], ["Ge", 0.2704, 0.385, 0.9108], ["O", 0.953, 0.7834, 0.6902], ["O", 0.3672, 0.813, 0.8881], ["Al", 0.8951, 0.7587, 0.7782], ["Ge", 0.3549, 0.0079, 0.5538], ["O", 0.6109, 0.591, 0.975], ["Al", 0.4668, 0.6169, 0.6135], ["O", 0.2543, 0.247, 0.9351], ["O", 0.9899, 0.5295, 0.6695], ["O", 0.1019, 0.973, 0.7249], ["O", 0.708, 0.2936, 0.5651], ["O", 0.894, 0.0237, 0.6899], ["O", 0.8175, 0.6551, 0.8812], ["O", 0.9418, 0.2687, 0.6932], ["O", 0.4905, 0.5402, 0.4782], ["Al", 0.8486, 0.7859, 0.8539], ["Al", 0.9651, 0.5058, 0.5167], ["Al", 0.711, 0.5845, 0.5816], ["Ge", 0.3434, 0.8261, 0.9391], ["Al", 0.5082, 0.0247, 0.8646], ["Al", 0.1066, 0.8435, 0.6934], ["Al", 0.6407, 0.9879, 0.6451], ["Al", 0.2219, 0.0658, 0.7267], ["Al", 0.8105, 0.308, 0.8673], ["O", 0.5729, 0.5786, 0.8881], ["Al", 0.251, 0.5159, 0.6592], ["Al", 0.1756, 0.6121, 0.9253], ["O", 0.9257, 0.4313, 0.8715], ["O", 0.0643, 0.5966, 0.5436], ["O", 0.4459, 0.7491, 0.7327], ["O", 0.8878, 0.3951, 0.5412], ["Al", 0.9624, 0.0205, 0.7377], ["O", 0.7091, 0.7643, 0.9378], ["O", 0.2381, 0.1736, 0.4661], ["O", 0.2644, 0.1278, 0.6798], ["Al", 0.1054, 0.2385, 0.5846], ["Al", 0.3946, 0.2724, 0.5731], ["O", 0.211, 0.0159, 0.5321], ["O", 0.5458, 0.1126, 0.8229], ["Al", 0.4498, 0.4997, 0.8719], ["O", 0.3812, 0.9694, 0.8322], ["O", 0.9024, 0.3742, 0.4416], ["O", 0.9031, 0.9033, 0.8816], ["O", 0.0784, 0.6054, 0.882], ["O", 0.1938, 0.4744, 0.9529], ["O", 0.1649, 0.3516, 0.8721], ["Ge", 0.6878, 0.6254, 0.9183], ["Al", 0.6551, 0.2004, 0.7984], ["O", 0.7602, 0.8755, 0.6386], ["Al", 0.111, 0.6664, 0.8325], ["O", 0.8753, 0.8836, 0.4458], ["Al", 0.71, 0.5221, 0.6559], ["O", 0.2482, 0.7178, 0.9545], ["Al", 0.0284, 0.3806, 0.6691], ["O", 0.1524, 0.7214, 0.4602], ["O", 0.5124, 0.9141, 0.6694], ["O", 0.5101, 0.2805, 0.6132], ["O", 0.3382, 0.9915, 0.749], ["O", 0.6708, 0.31, 0.8891], ["O", 0.3914, 0.397, 0.5456], ["O", 0.4295, 0.4396, 0.8241], ["O", 0.1615, 0.2059, 0.7379], ["O", 0.7981, 0.2297, 0.6268], ["O", 0.3898, 0.7506, 0.6155], ["Al", 0.2665, 0.285, 0.7067], ["O", 0.687, 0.9992, 0.9592], ["O", 0.697, 0.8628, 0.7219], ["Ge", 0.0579, 0.405, 0.8394], ["Al", 0.5387, 0.8706, 0.7213], ["O", 0.433, 0.3654, 0.9019], ["Al", 0.9301, 0.5715, 0.9063], ["O", 0.1027, 0.9073, 0.6456], ["O", 0.1388, 0.8769, 0.8627], ["O", 0.9998, 0.2622, 0.948], ["O", 0.5565, 0.9598, 0.7661], ["O", 0.8917, 0.1761, 0.8669], ["Al", 0.1841, 0.4923, 0.7543], ["O", 0.4916, 0.8124, 0.9576], ["O", 0.3832, 0.3822, 0.988], ["O", 0.6864, 0.746, 0.4726], ["O", 0.6835, 0.5251, 0.5333], ["O", 0.6304, 0.4056, 0.6741], ["Al", 0.747, 0.6595, 0.5099], ["O", 0.596, 0.9148, 0.8808], ["O", 0.9527, 0.7125, 0.6095], ["Ge", 0.139, 0.1227, 0.5021], ["O", 0.3329, 0.9933, 0.6104], ["Al", 0.853, 0.3446, 0.5937], ["O", 0.1903, 0.3753, 0.6701], ["Al", 0.4151, 0.5311, 0.5242], ["O", 0.5647, 0.2967, 0.7715], ["O", 0.3069, 0.5389, 0.894], ["O", 0.4223, 0.1408, 0.547], ["O", 0.1248, 0.101, 0.985], ["O", 0.1912, 0.5934, 0.6207], ["O", 0.4654, 0.6283, 0.5617], ["O", 0.6145, 0.0548, 0.5999], ["Al", 0.8289, 0.1624, 0.6741], ["O", 0.0241, 0.0509, 0.4768], ["O", 0.3012, 0.9647, 0.9551], ["O", 0.8851, 0.9002, 0.756], ["O", 0.406, 0.4976, 0.6432], ["O", 0.0669, 0.4197, 0.7332], ["O", 0.4045, 0.8713, 0.5413], ["O", 0.7691, 0.6248, 0.6869], ["O", 0.0044, 0.038, 0.8174], ["O", 0.3582, 0.8679, 0.4465], ["Ge", 0.5458, 0.2563, 0.913], ["Al", 0.1536, 0.6245, 0.5], ["Al", 0.0868, 0.666, 0.592], ["O", 0.2761, 0.8315, 0.6818], ["O", 0.8707, 0.5952, 0.4905], ["Ge", 0.2983, 0.7299, 0.7224], ["O", 0.3629, 0.3713, 0.4418], ["O", 0.1525, 0.7508, 0.7374], ["O", 0.9188, 0.6321, 0.7514], ["O", 0.7781, 0.2832, 0.8147], ["Al", 0.7363, 0.3772, 0.5229], ["O", 0.9751, 0.7361, 0.8229], ["O", 0.7964, 0.5249, 0.9405], ["Ge", 0.2822, 0.8527, 0.8464], ["O", 0.7063, 0.303, 0.4787], ["O", 0.415, 0.2972, 0.6945], ["Ge", 0.0763, 0.9245, 0.5952], ["O", 0.0887, 0.2348, 0.5329], ["O", 0.4806, 0.1242, 0.9023], ["O", 0.9363, 0.9265, 0.5752], ["O", 0.8972, 0.8708, 0.9807], ["Al", 0.7236, 0.928, 0.7741], ["O", 0.2512, 0.7256, 0.8194], ["O", 0.3031, 0.3892, 0.7548], ["O", 0.7657, 0.8067, 0.8083], ["O", 0.0778, 0.4971, 0.4766], ["O", 0.1697, 0.8006, 0.575], ["O", 0.0153, 0.2996, 0.8043], ["Ge", 0.9166, 0.6294, 0.6992], ["O", 0.7585, 0.7216, 0.5612], ["Al", 0.8238, 0.8798, 0.6885], ["O", 0.2901, 0.6339, 0.5226], ["Al", 0.2414, 0.1073, 0.6296], ["Al", 0.6266, 0.8883, 0.9297], ["O", 0.3577, 0.1896, 0.7881], ["O", 0.106, 0.0864, 0.6025], ["O", 0.0146, 0.6493, 0.9499], ["Al", 0.8466, 0.8136, 0.5958], ["O", 0.0087, 0.3309, 0.6129], ["O", 0.9306, 0.1572, 0.759], ["Ge", 0.4932, 0.3656, 0.6584], ["Ge", 0.4325, 0.0506, 0.786], ["Al", 0.3389, 0.7432, 0.5608], ["O", 0.2649, 0.5752, 0.7109], ["O", 0.6158, 0.6062, 0.6232], ["Ge", 0.0234, 0.9855, 0.8665], ["Al", 0.6549, 0.1997, 0.6027], ["O", 0.8556, 0.3746, 0.9981], ["O", 0.26, 0.2407, 0.6004], ["O", 0.7928, 0.4825, 0.6118], ["Ge", 0.895, 0.1556, 0.8132], ["O", 0.5784, 0.2579, 0.9641], ["Ge", 0.1207, 0.1714, 0.9372], ["Al", 0.3779, 0.8768, 0.6444], ["O", 0.7541, 0.0727, 0.794], ["O", 0.1064, 0.0746, 0.8983], ["Al", 0.0232, 0.2786, 0.747]]}, "definitions": "The barrier for holes is the channel's valence edge less the insulator's, and that for electrons is the insulator's conduction edge less the channel's. By our own rule, the glass's valence edge passes over one filled level for every 20 anions, which in oxides usually puts it 0.2 to 0.7 eV under the highest, and with nitrogen can put it further. Its conduction edge passes over up to as many empty levels that are spread over fewer than ten atoms.", "run_times": ["r²SCAN and HSE06 on the channel's crystal in our DFT code (8 atoms): 44 s on 16 vCPUs (Intel Xeon).", "melt, quench and vibrations of the glass with PET-MAD, 6 runs (122 atoms): 4,022 to 5,899 s each on 4 vCPUs (AMD EPYC).", "r²SCAN relaxation of the glass in our DFT code, 5 runs (122 atoms): 102 to 635 s each on 16 vCPUs (AMD EPYC, Intel Xeon).", "levels of the glass in our DFT code, once with HSE06 and twice with dielectric-dependent PBE0, 5 runs (122 atoms): 272 to 422 s each on 16 vCPUs (AMD EPYC).", "r²SCAN relaxation of the glass in our DFT code, with no result: 557 s on 16 vCPUs (Intel Xeon).", "melt and quench of the insulator on the channel with PET-MAD, 10 runs (255 atoms): 673 to 1,696 s each on 16 vCPUs (AMD EPYC, Intel Xeon).", "r²SCAN relaxation of the stack in our DFT code, 10 runs (255 atoms): 208 to 568 s each on 16 vCPUs (AMD EPYC, Intel Xeon)."]}